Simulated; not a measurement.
{"material": "amorphous Y₀.₈Ti₀.₂O₁.₆ on InAlAs₂", "family": "amorphous insulators on silicon, germanium and other cubic channels", "design": {"channel": "InAlAs2", "host": "Y", "guest": "Ti", "share": 0.2, "nitrogen": 0}, "what": "one cell of amorphous Y₀.₈Ti₀.₂O₁.₆", "formula": "Ti8Y32O64", "method": "Quenched from the melt with the learned potential PET-MAD, which also gave the vibrations, and relaxed with its cell in r²SCAN (our DFT code). The gap with vibrations is from one snapshot, so its difference from the gap at rest is noisy. A gap is at Γ. It passes over one filled level for every 20 anions, and up to as many empty ones that are spread over fewer than ten atoms. The optical permittivity is from r²SCAN in VASP.", "check_against_measurements": {"summary": "This method failed its check, against internal photoemission from one group on 12 channels and photoemission from seven groups on silicon. Between channels, a change in the insulator's conduction edge over the channel's valence edge was 0.68 eV off (root mean square), where 0.5 was allowed and predicting no change gives 0.70. A change of insulator was 0.69 eV off for electrons, against 0.64, and 0.87 for holes, against 0.92. Without silica, both were about twice as far off as predicting no change. Against internal photoemission, the conduction edges of insulators other than silica lay 0.5 eV too low on silicon, on average, and 0.5 eV too high on germanium. Barriers for holes were 0.7 eV too high on average, and Al₂O₃'s and HfO₂'s on silicon 0.9 to 2.3 eV too high. Nine of the alloy channels weren't compared, SiGe among them. The channel's gap, which the barrier for electrons subtracts, is unchecked, as are the density, the permittivity and the bonds.", "properties": {}}, "caveats": ["By our own rule, a cell is partly crystallised if its cations' strongest Bragg peak is over half a perfect crystal's. Glassy ones have 0.15 to 0.4 of it, and some lie between.", "The hybrid's gaps of these glasses can miss those of real films by about 2 eV either way. Silica's is 9.9 eV against a measured 8.9 (Afanas'ev and Stesmans, 2000)."], "quench_ps": 14.1, "partly_crystallised": false, "density_g_cm3": 4.813, "optical_permittivity_zz": 4.059, "gap_ev": {"r2scan": 3.904, "hse06": 5.16, "dielectric_dependent_pbe0": 5.896, "dielectric_dependent_pbe0_with_vibrations": 5.469}, "cations": {"Ti": {"anions_around": 5.0, "median_bond_angstrom": 1.882}, "Y": {"anions_around": 6.75, "median_bond_angstrom": 2.307}}, "largest_force_left_ev_angstrom": 0.032, "structure_from_learned_potential": {"lattice_angstrom": [[11.354, 0.0, 0.0], [0.0, 11.354, 0.0], [0.0, 0.0, 11.354]], "sites_fractional": [["O", 0.6929, 0.8689, 0.597], ["Y", 0.1542, 0.5329, 0.3374], ["Y", 0.4022, 0.786, 0.2296], ["O", 0.1, 0.2154, 0.8836], ["Ti", 0.6181, 0.901, 0.4533], ["O", 0.4663, 0.0276, 0.7851], ["O", 0.1141, 0.5575, 0.9375], ["Ti", 0.6051, 0.9766, 0.1192], ["O", 0.9715, 0.4532, 0.341], ["O", 0.4861, 0.3906, 0.5823], ["Y", 0.1235, 0.8204, 0.1141], ["O", 0.2454, 0.9989, 0.4478], ["O", 0.8394, 0.3676, 0.1016], ["O", 0.0952, 0.6119, 0.1764], ["Y", 0.7874, 0.1836, 0.0642], ["Y", 0.4469, 0.4576, 0.7829], ["O", 0.2852, 0.4901, 0.4751], ["O", 0.6094, 0.4183, 0.2177], ["Y", 0.3483, 0.975, 0.6244], ["O", 0.6777, 0.2975, 0.9402], ["O", 0.541, 0.9753, 0.2786], ["Y", 0.8264, 0.1332, 0.5544], ["O", 0.7455, 0.5001, 0.4492], ["Y", 0.4765, 0.7005, 0.9681], ["O", 0.8688, 0.8235, 0.815], ["O", 0.796, 0.5772, 0.193], ["O", 0.1137, 0.7694, 0.8011], ["O", 0.7703, 0.1878, 0.2574], ["O", 0.1173, 0.3711, 0.0523], ["O", 0.0911, 0.5604, 0.6572], ["Y", 0.7899, 0.3043, 0.7727], ["Y", 0.1371, 0.8362, 0.4475], ["Y", 0.3954, 0.6487, 0.507], ["O", 0.9738, 0.112, 0.4292], ["O", 0.8145, 0.5992, 0.9363], ["O", 0.0141, 0.8916, 0.5897], ["O", 0.772, 0.7723, 0.383], ["Y", 0.9362, 0.4774, 0.5373], ["O", 0.9493, 0.4146, 0.8498], ["Y", 0.6948, 0.6382, 0.7714], ["Y", 0.6462, 0.6341, 0.31], ["O", 0.5168, 0.5346, 0.4082], ["O", 0.3119, 0.1709, 0.5964], ["O", 0.0127, 0.6734, 0.4428], ["O", 0.6853, 0.029, 0.9573], ["Y", 0.6773, 0.474, 0.0446], ["Ti", 0.6289, 0.1414, 0.3305], ["O", 0.5639, 0.6212, 0.6227], ["Y", 0.7928, 0.802, 0.9918], ["Y", 0.3506, 0.0624, 0.2996], ["Ti", 0.6152, 0.4833, 0.5556], ["O", 0.8714, 0.3094, 0.6004], ["Y", 0.1373, 0.1636, 0.0769], ["Y", 0.867, 0.7801, 0.5571], ["O", 0.4734, 0.2084, 0.3448], ["Y", 0.5132, 0.2035, 0.599], ["O", 0.6684, 0.159, 0.7032], ["O", 0.2767, 0.7919, 0.5971], ["Y", 0.7976, 0.3816, 0.295], ["Y", 0.9576, 0.5191, 0.0694], ["O", 0.6812, 0.4432, 0.7021], ["O", 0.5474, 0.674, 0.1477], ["O", 0.3545, 0.5152, 0.9578], ["O", 0.0267, 0.871, 0.2826], ["Y", 0.6901, 0.97, 0.7716], ["Y", 0.0261, 0.9527, 0.7818], ["O", 0.331, 0.139, 0.9774], ["O", 0.8569, 0.62, 0.659], ["Ti", 0.2034, 0.4572, 0.6195], ["O", 0.4512, 0.2732, 0.7911], ["O", 0.6314, 0.7878, 0.8735], ["Y", 0.5288, 0.1629, 0.9231], ["Ti", 0.0992, 0.3777, 0.8887], ["Y", 0.9785, 0.635, 0.8118], ["Ti", 0.2501, 0.7183, 0.7397], ["Y", 0.8974, 0.0192, 0.2777], ["Y", 0.4412, 0.3962, 0.3054], ["O", 0.7304, 0.0172, 0.404], ["O", 0.3244, 0.5787, 0.6882], ["O", 0.7523, 0.9189, 0.1535], ["O", 0.2087, 0.1885, 0.2726], ["Y", 0.2726, 0.191, 0.7883], ["O", 0.5205, 0.7759, 0.4014], ["O", 0.1269, 0.9621, 0.9852], ["Y", 0.1475, 0.1802, 0.4565], ["O", 0.6665, 0.2333, 0.458], ["O", 0.8736, 0.0668, 0.7355], ["O", 0.9483, 0.7451, 0.0765], ["O", 0.3583, 0.7842, 0.8316], ["Ti", 0.242, 0.5475, 0.0616], ["O", 0.9584, 0.1096, 0.1195], ["O", 0.2707, 0.7116, 0.3577], ["O", 0.1088, 0.3584, 0.5349], ["O", 0.2174, 0.0049, 0.7623], ["Y", 0.3156, 0.9513, 0.938], ["O", 0.5898, 0.138, 0.1303], ["O", 0.2256, 0.3819, 0.7694], ["Y", 0.9207, 0.7021, 0.2754], ["O", 0.2812, 0.9299, 0.1812], ["O", 0.5737, 0.5493, 0.8959], ["O", 0.5128, 0.008, 0.5141], ["O", 0.2923, 0.7088, 0.0748], ["O", 0.4833, 0.8949, 0.0495], ["O", 0.296, 0.4781, 0.2041]]}, "structure_after_r2scan": {"lattice_angstrom": [[11.533, -0.195, -0.093], [-0.195, 11.567, 0.108], [-0.093, 0.108, 11.002]], "sites_fractional": [["O", 0.6653, 0.8471, 0.6106], ["Y", 0.1583, 0.5243, 0.3428], ["Y", 0.41, 0.7992, 0.2287], ["O", 0.1028, 0.2056, 0.8781], ["Ti", 0.6078, 0.9079, 0.4656], ["O", 0.4809, 0.0453, 0.7725], ["O", 0.117, 0.5317, 0.9489], ["Ti", 0.6144, 0.9751, 0.1065], ["O", 0.9499, 0.4785, 0.3142], ["O", 0.4969, 0.3737, 0.5276], ["Y", 0.1279, 0.812, 0.1142], ["O", 0.2456, 0.0003, 0.4426], ["O", 0.8245, 0.3723, 0.1211], ["O", 0.1141, 0.6073, 0.1735], ["Y", 0.7906, 0.1929, 0.0689], ["Y", 0.441, 0.4724, 0.7849], ["O", 0.2917, 0.4978, 0.4857], ["O", 0.6108, 0.4234, 0.2284], ["Y", 0.3445, 0.9813, 0.6248], ["O", 0.678, 0.3057, 0.9409], ["O", 0.54, 0.9793, 0.2749], ["Y", 0.8236, 0.1409, 0.549], ["O", 0.7373, 0.5106, 0.4475], ["Y", 0.4806, 0.708, 0.9652], ["O", 0.8844, 0.8019, 0.8248], ["O", 0.7822, 0.6132, 0.1693], ["O", 0.1272, 0.7621, 0.8268], ["O", 0.776, 0.1774, 0.2663], ["O", 0.078, 0.3392, 0.0621], ["O", 0.0755, 0.5447, 0.6683], ["Y", 0.7793, 0.3289, 0.7667], ["Y", 0.1434, 0.8289, 0.4465], ["Y", 0.3923, 0.6597, 0.5081], ["O", 0.9754, 0.0992, 0.4353], ["O", 0.8131, 0.5807, 0.9257], ["O", 0.0399, 0.8679, 0.6035], ["O", 0.8015, 0.7704, 0.3941], ["Y", 0.932, 0.4997, 0.5311], ["O", 0.9431, 0.3982, 0.8561], ["Y", 0.6925, 0.6449, 0.7628], ["Y", 0.6538, 0.6534, 0.3097], ["O", 0.5148, 0.5578, 0.403], ["O", 0.3122, 0.173, 0.5923], ["O", 0.047, 0.653, 0.4384], ["O", 0.6835, 0.0435, 0.9574], ["Y", 0.6776, 0.4761, 0.0457], ["Ti", 0.621, 0.133, 0.3199], ["O", 0.5371, 0.6077, 0.6368], ["Y", 0.7961, 0.765, 0.0102], ["Y", 0.3467, 0.0686, 0.2903], ["Ti", 0.6029, 0.4903, 0.5427], ["O", 0.8683, 0.3231, 0.5882], ["Y", 0.1206, 0.1475, 0.0773], ["Y", 0.8612, 0.8174, 0.5868], ["O", 0.4769, 0.2074, 0.3266], ["Y", 0.5211, 0.2021, 0.6033], ["O", 0.6875, 0.1667, 0.7073], ["O", 0.2824, 0.7984, 0.5962], ["Y", 0.7785, 0.369, 0.3152], ["Y", 0.9632, 0.5009, 0.0896], ["O", 0.6661, 0.4503, 0.6953], ["O", 0.5437, 0.6899, 0.1506], ["O", 0.3573, 0.5338, 0.9532], ["O", 0.0288, 0.8631, 0.2796], ["Y", 0.6739, 0.9697, 0.7731], ["Y", 0.0337, 0.9366, 0.792], ["O", 0.3417, 0.1394, 0.9758], ["O", 0.8563, 0.6324, 0.6543], ["Ti", 0.1925, 0.4594, 0.6227], ["O", 0.4551, 0.287, 0.7835], ["O", 0.6437, 0.7908, 0.8785], ["Y", 0.5323, 0.1732, 0.9222], ["Ti", 0.0883, 0.3653, 0.8968], ["Y", 0.9795, 0.6316, 0.8209], ["Ti", 0.2564, 0.7289, 0.7465], ["Y", 0.8903, 0.0006, 0.2834], ["Y", 0.4445, 0.3998, 0.32], ["O", 0.73, 0.0069, 0.4154], ["O", 0.3079, 0.588, 0.6972], ["O", 0.7474, 0.9028, 0.1516], ["O", 0.2031, 0.1831, 0.2681], ["Y", 0.2754, 0.1957, 0.7885], ["O", 0.5252, 0.783, 0.4021], ["O", 0.1207, 0.9606, 0.9872], ["Y", 0.147, 0.1767, 0.4543], ["O", 0.667, 0.2258, 0.4522], ["O", 0.8558, 0.0002, 0.6882], ["O", 0.965, 0.7252, 0.0679], ["O", 0.3699, 0.8036, 0.8271], ["Ti", 0.2489, 0.5612, 0.0664], ["O", 0.9458, 0.0961, 0.1201], ["O", 0.2782, 0.7208, 0.3515], ["O", 0.1088, 0.3725, 0.5071], ["O", 0.2225, 0.0072, 0.7685], ["Y", 0.3141, 0.9549, 0.9495], ["O", 0.6019, 0.1383, 0.1325], ["O", 0.2214, 0.3783, 0.7676], ["Y", 0.9308, 0.6897, 0.2831], ["O", 0.2865, 0.9368, 0.1664], ["O", 0.5735, 0.5579, 0.8973], ["O", 0.5109, 0.0167, 0.5173], ["O", 0.2986, 0.7192, 0.0703], ["O", 0.4873, 0.9012, 0.0418], ["O", 0.3005, 0.4776, 0.2041]]}, "run_times": ["r²SCAN and HSE06 on the channel's crystal in our DFT code (8 atoms): 322 s on 16 vCPUs (Intel Xeon).", "melt, quench and vibrations of the glass with PET-MAD, 6 runs (104 atoms): 2,164 to 2,673 s each on 4 vCPUs (AMD EPYC).", "r²SCAN relaxation of the glass in our DFT code, 6 runs (104 atoms): 203 to 1,506 s each on 16 vCPUs (AMD EPYC, Intel Xeon).", "levels of the glass in our DFT code, once with HSE06 and twice with dielectric-dependent PBE0, 6 runs (104 atoms): 273 to 730 s each on 16 vCPUs (AMD EPYC, Intel Xeon).", "melt and quench of the insulator on the channel with PET-MAD, 10 runs (243 atoms): 545 to 1,285 s each on 16 vCPUs (AMD EPYC, Intel Xeon).", "r²SCAN relaxation of the stack in our DFT code, 10 runs (243 atoms): 254 to 771 s each on 16 vCPUs (AMD EPYC, Intel Xeon)."]}